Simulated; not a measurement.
{"formula": "YMgPd5As2", "space_group": "P4/mmm", "property": "Bader charges", "method": {"name": "r²SCAN, with Bader's analysis of the density", "program": "our DFT code", "known_error": "In our tests on over 100 crystals, our DFT code's and VASP's mean charges of an element differed by 0.01 e in the median, and by about 0.3 e at most, in perchlorates, where our DFT code's match a calculation with all the electrons."}, "notes": ["A Bader charge is not an oxidation state: in a salt it's usually smaller, and in an alloy it also counts how the atoms share the space.", "Our own script averages the atoms' charges, and gives any maximum of the density on a bond between two like atoms of a non-metal or metalloid to those atoms.", "Electrons between the atoms, as in an electride, count as an atom's unless the density has a maximum there."], "structure": {"cell": {"a": 4.189, "c": 8.678}, "sites": [["Y", "1a", 0, 0, 0], ["Mg", "1b", 0, 0, 0.5], ["Pd", "1d", 0.5, 0.5, 0.5], ["Pd", "4i", 0, 0.5, 0.2851], ["As", "2h", 0.5, 0.5, 0.1401]], "relaxed_in": "r²SCAN", "starting_structure": "a calculated one from the Alexandria database"}, "values": {"mean_charges_e": {"Y": 1.83, "Mg": 1.6, "Pd": -0.53, "As": -0.39}, "mean_basin_volumes_Å3": {"Y": 15.5, "Mg": 5.7, "Pd": 19.0, "As": 18.0}}, "ground_state": {"method": "r²SCAN", "program": "our DFT code", "energy_above_hull_meV_per_atom": 56, "magnetic_order": "none"}, "repeats": [{"of": "Bader's analysis", "report": ["The program critic2 divided VASP's r²SCAN density of our DFT code's structure among the atoms by Bader's method.", "Bader charges, in e, as each element's mean: Y +1.83, Mg +1.56, Pd −0.53 and As −0.37.", "Where an element's atoms differ, their charges by site are: Pd1 −0.49 and Pd2 −0.54."]}], "run_times": {"this_property": ["Our DFT code, r²SCAN single point with Bader charges (9 atoms, 576 k-points): 38 s on 4 vCPUs (Intel Xeon)."]}}